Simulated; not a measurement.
{"property": "core-level binding energies and their shifts (XPS)", "surface": "α-cristobalite SiO₂(101) with 4.9 single silanols per nm²", "species": "Hf(MeCp)2Me(OMe) (methoxo(methyl)bis(methylcyclopentadienyl)hafnium), adsorbed whole. No atom of it is within bonding distance of the surface. It accepts 1 hydrogen bond.", "structure_from": "r²SCAN+rVV10 in our DFT code relaxed it, after a search with a learned potential. It's the lowest structure found in which the adsorbate stays whole, and its reactions, which may lead lower, weren't searched for. In that functional it lies at -1.14 eV from the clean slab and the free adsorbate.", "series": ["Core levels after adsorption of compounds of Hf on α-cristobalite SiO₂(101) with 4.9 single silanols per nm², changing the ligands", "Core levels after adsorption of Hf(MeCp)2Me(OMe) on hydroxylated crystalline oxides, changing the oxide", "Core levels after adsorption of Hf(MeCp)2Me(OMe) on the metals, nitrides and oxides that meet in selective deposition, changing the surface"], "slab": "The slab was cut from the bulk crystal, with two sheets of tetrahedra. Its lowest layers are held at the bulk's places, and their cut bonds are capped with H. Its top was annealed with the learned potential PET-MAD-S 1.6, and r²SCAN+rVV10 then chose among several forms. Here its cell has 65 O, 32 Si, 36 H, Hf and 14 C in all, on 1.63 nm², which makes 0.61 of the added species per nm².", "definition": "A binding energy is the energy that takes one electron out of that atom's core shell, with the other electrons relaxed and the nuclei held, as in the main line of an X-ray photoelectron spectrum (XPS). It counts from the clean face's vacuum level, with the substrate's own lines held where they are on the clean face, as spectra are aligned in practice. A measured spectrum counts from the sample's Fermi level, and so lies several eV lower, so it's the distances between the lines here, the substrate's included, that compare with one. A shift is this line less the other, so that a positive one is a higher binding energy. Its initial-state part is the change in the depth of the shell's Kohn–Sham level without a hole, and its final-state part is the rest, which is negative where the hole is better screened. Satellites, multiplets and vibrations are left out.", "method": "Plane-wave PAW DFT in VASP 6.6.1, in r²SCAN, HSE06 and PBEsol, all on that one structure, with a cutoff of 450 eV, real-space projectors, Gaussian smearing of 0.05 eV, the Γ point, and the Coulomb kernel cut off across the vacuum. The PAW files are O, Si_GW, H, Hf_sv_GW and C. Each energy is the difference of two self-consistent total energies, with and without the hole (ΔSCF). The hole is spherical and has no spin, and the rest of the core is frozen. The runs have no spin. The electron leaves the slab. Our own classical correction turns the thin slab, with a hole in every cell, into a thick solid with one hole. It treats the hole as a charge in a layered dielectric (after Komsa and Pasquarello, Phys. Rev. Lett. 110, 095505, 2013), whose permittivity is the slab's own answer to a field in r²SCAN. With a hole the bands' fillings are held, with few or no empty bands, so VASP's warnings of too few bands and of their order are expected. The energy is minimised until a step gains under 3 meV, or for at most 16 steps (twice, if those still gain over 30), in PBEsol from the ground state's orbitals, and then in each other functional from the last one's. That aims at the state which grows out of the ground state, though where the hole pulls an empty level down, electrons can drift into it. Charges are Bader's, from critic2, and count the hole's own. They're only a rough guide to a shift, since a hole makes its atom's basin swell, and the border between two atoms of one element moves easily. So a species' gain of Bader electrons overstates what the hole draws from the slab, most of all where its atom is bonded to the surface. A bond here is a distance within about 0.4 Å of the sum of two covalent radii.", "scale": "The calculation gives only differences, so each functional is made to match one measured line of each element, which no shift depends on: Hf 4f7/2 at 14.2 eV from the Fermi level in hafnium (as given by the X-Ray Data Booklet), with HSE06 made to match r²SCAN on HfCl4 gas instead; O 1s at 539.9 eV in H2O gas (as given by Ozaki et al., 2016); C 1s at 290.84 eV in CH4 gas (as given by Wang and Chong, 2025); Si 2p3/2 at 107.1 eV in SiH4 gas (our estimate from the 107.3 eV that Ozaki et al., 2016 give for Si 2p, which we take for the doublet's centre). ", "known_errors": "Our lab check was on OH, water and small molecules on oxides, half of them on TiO₂. r²SCAN missed 14 measured shifts between two lines of one element in one sample by 0.30 eV on average, or 11% of their mean size (HSE06 by 0.31 eV and PBEsol by 0.29 eV), and by 1.1 at most, and had the right sign in 14 of the 14 of 0.2 eV or more. It missed 4 distances between lines of unlike elements by 0.34 eV on average, or 0.16% (HSE06 by 0.26 eV and PBEsol by 0.53 eV), and by 0.5 at most. That met our own marks. It had no case like this one, with such a species on this sort of substrate, so these values' errors may be larger. A transition metal's own line in a compound is less sure: r²SCAN missed 6 measured shifts of Ti, Cr, Fe and Co between gases by 0.45 eV on average, or 18% (HSE06 by 0.30 eV). The scale of Hf is set in a metallic crystal, and carries over to other materials less well. On such scales r²SCAN's binding energies of gases were off from measurements by -0.1 to +0.1 eV for Sn, -1.2 to -0.3 eV for Ti, -1.1 to -0.3 eV for Cr, +0.3 to +0.4 eV for Fe and +0.2 to +0.9 eV for Co (at most 0.3%), and no other element was tested. A distance between such a line and another element's has that error too, and shifts between like compounds should be surer. On the molecules by which we chose the PAW files, r²SCAN's shifts differed on average from those of all-electron PySCF, whose whole core relaxes, by 0.04 eV for Hf (2%; 3 molecules; 0.25 eV in the final-state part alone), 0.03 eV for O (2%; 8 molecules; 0.05 eV in the final-state part alone), 0.05 eV for C (1%; 10 molecules; 0.03 eV in the final-state part alone) and 0.18 eV for Si (7%; 6 molecules; 0.11 eV in the final-state part alone). In tests on a few insulators and semiconductors, a line moved by 0.03 eV on average and 0.16 at most with the holes twice as far apart, at the same coverage (21 holes, in PBEsol); by 0.03 eV on average and 0.10 at most with a thicker slab (9 holes, in PBEsol); by 0.01 eV on average and 0.08 at most with a finer k-mesh (15 holes, in PBEsol); by 0.03 eV on average and 0.13 at most with a cutoff of 600 eV and exact projectors (9 holes, in r²SCAN). Between our thin slabs of one compound, the distance of the substrate's own lines from each other varies by up to about 0.4 eV (0.7 in SrTiO₃). No shift of a surface species from a free molecule was checked against measurements, and such a one also has the error of the face's vacuum level. The lines are for this coverage, and include the field of the species in the other cells. In three PBEsol tests outside metals, a quarter of the coverage moved a line by 0.14 to 0.37 eV, or 14 to 27% of the species' change to the vacuum level. A line also depends on its structure: bonds 0.02 Å shorter moved one molecule's Hf 4f by 0.22 eV.", "substrate": {"about": "Its own lines are of a hole on one atom near the clean slab's middle, which is only 4 Å under its outermost atoms, moved by their initial-state shifts to the mean of that element's atoms there.", "binding_energy_eV": {"Si 2p3/2": {"r²SCAN": 108.64, "HSE06": 108.69, "PBEsol": 108.4}, "O 1s": {"r²SCAN": 537.97, "HSE06": 537.95, "PBEsol": 537.94}}, "electronic_permittivity_in_the_slab's_middle_in_r²SCAN": 2.2, "change_of_the_vacuum_level_from_the_clean_face's_in_r²SCAN_eV": -0.46}, "lines": [{"line": "Hf 4f7/2", "atom": "Hf1", "which_is": "Hf in Hf(MeCp)2Me(OMe) (which has no bond to the surface), bonded to O and 11 C", "atoms_like_it_with_itself": 1, "bond_lengths_ang": {"O": [2.01], "C": "2.25 to 2.59"}, "height_over_the_clean_face's_outermost_heavy_atom_ang": 2.9, "binding_energy_eV": {"r²SCAN": 21.17, "HSE06": 21.03, "PBEsol": 20.93}, "shifts": [{"from": "free Hf(MeCp)2Me(OMe)'s Hf bonded to O and 11 C", "eV": {"r²SCAN": 0.34, "HSE06": 0.34, "PBEsol": 0.31}, "initial-state_part_in_r²SCAN_eV": 0.89, "final-state_part_in_r²SCAN_eV": -0.55}], "in_r²SCAN": {"bader_charge_without_and_with_the_hole_e": [2.2, 2.1], "species'_gain_of_bader_electrons_with_the_hole": 0.06, "correction_for_the_hole's_images_already_included_eV": 2.34}}, {"line": "O 1s", "atom": "O2", "which_is": "O in Hf(MeCp)2Me(OMe) (which has no bond to the surface), bonded to C and Hf", "atoms_like_it_with_itself": 1, "bond_lengths_ang": {"C": [1.42], "Hf": [2.01]}, "hydrogen_bonds": ["accepted from O, 1.59 Å from the H"], "height_over_the_clean_face's_outermost_heavy_atom_ang": 2.0, "binding_energy_eV": {"r²SCAN": 536.83, "HSE06": 536.75, "PBEsol": 536.97}, "shifts": [{"from": "the substrate's own line", "eV": {"r²SCAN": -1.15, "HSE06": -1.21, "PBEsol": -0.97}, "initial-state_part_in_r²SCAN_eV": -0.47, "final-state_part_in_r²SCAN_eV": -0.68}, {"from": "free Hf(MeCp)2Me(OMe)'s O bonded to C and Hf", "eV": {"r²SCAN": 0.38, "HSE06": 0.4, "PBEsol": 0.35}, "initial-state_part_in_r²SCAN_eV": 0.95, "final-state_part_in_r²SCAN_eV": -0.57}], "in_r²SCAN": {"bader_charge_without_and_with_the_hole_e": [-1.21, -0.71], "species'_gain_of_bader_electrons_with_the_hole": 0.08, "correction_for_the_hole's_images_already_included_eV": 2.3}}, {"line": "C 1s", "atom": "C3", "which_is": "C in Hf(MeCp)2Me(OMe) (which has no bond to the surface), bonded to H, 2 C and Hf", "atoms_like_it_with_itself": 8, "bond_lengths_ang": {"H": [1.08], "C": [1.41, 1.42], "Hf": [2.48]}, "height_over_the_clean_face's_outermost_heavy_atom_ang": 3.4, "binding_energy_eV": {"r²SCAN": 289.99, "HSE06": 290.06, "PBEsol": 290.04}, "shifts": [{"from": "free Hf(MeCp)2Me(OMe)'s C bonded to H, 2 C and Hf (the mean of 8 such atoms, at 289.80 eV in r²SCAN, which lie from 289.61 to 289.94)", "eV": {"r²SCAN": 0.18, "HSE06": 0.18, "PBEsol": 0.14}, "initial-state_part_in_r²SCAN_eV": 0.66, "final-state_part_in_r²SCAN_eV": -0.48}], "in_r²SCAN": {"bader_charge_without_and_with_the_hole_e": [-0.18, -1.29], "species'_gain_of_bader_electrons_with_the_hole": 0.05, "range_of_the_like_atoms'_initial-state_shifts_from_this_one_eV": [-0.11, 0.13], "correction_for_the_hole's_images_already_included_eV": 2.37}}, {"line": "C 1s", "atom": "C4", "which_is": "C in Hf(MeCp)2Me(OMe) (which has no bond to the surface), bonded to 3 C and Hf", "atoms_like_it_with_itself": 2, "bond_lengths_ang": {"C": [1.41, 1.42, 1.49], "Hf": [2.59]}, "height_over_the_clean_face's_outermost_heavy_atom_ang": 3.8, "binding_energy_eV": {"r²SCAN": 290.13, "HSE06": 290.21, "PBEsol": 290.22}, "shifts": [{"from": "free Hf(MeCp)2Me(OMe)'s C bonded to 3 C and Hf", "eV": {"r²SCAN": 0.13, "HSE06": 0.12, "PBEsol": 0.1}, "initial-state_part_in_r²SCAN_eV": 0.65, "final-state_part_in_r²SCAN_eV": -0.52}], "in_r²SCAN": {"bader_charge_without_and_with_the_hole_e": [-0.1, -1.24], "species'_gain_of_bader_electrons_with_the_hole": 0.04, "range_of_the_like_atoms'_initial-state_shifts_from_this_one_eV": [0.0, 0.06], "correction_for_the_hole's_images_already_included_eV": 2.38}}, {"line": "C 1s", "atom": "C5", "which_is": "C in Hf(MeCp)2Me(OMe) (which has no bond to the surface), bonded to 3 H and O", "atoms_like_it_with_itself": 1, "bond_lengths_ang": {"H": [1.09, 1.09, 1.09], "O": [1.42]}, "height_over_the_clean_face's_outermost_heavy_atom_ang": 2.4, "binding_energy_eV": {"r²SCAN": 291.57, "HSE06": 291.55, "PBEsol": 291.51}, "shifts": [{"from": "free Hf(MeCp)2Me(OMe)'s C bonded to 3 H and O", "eV": {"r²SCAN": -0.16, "HSE06": -0.16, "PBEsol": -0.2}, "initial-state_part_in_r²SCAN_eV": 0.47, "final-state_part_in_r²SCAN_eV": -0.63}], "in_r²SCAN": {"bader_charge_without_and_with_the_hole_e": [0.52, -0.58], "species'_gain_of_bader_electrons_with_the_hole": 0.05, "correction_for_the_hole's_images_already_included_eV": 2.31}}, {"line": "C 1s", "atom": "C6", "which_is": "C in Hf(MeCp)2Me(OMe) (which has no bond to the surface), bonded to 3 H and Hf", "atoms_like_it_with_itself": 1, "bond_lengths_ang": {"H": [1.09, 1.09, 1.1], "Hf": [2.25]}, "height_over_the_clean_face's_outermost_heavy_atom_ang": 4.9, "binding_energy_eV": {"r²SCAN": 288.49, "HSE06": 288.52, "PBEsol": 288.59}, "shifts": [{"from": "free Hf(MeCp)2Me(OMe)'s C bonded to 3 H and Hf", "eV": {"r²SCAN": 0.31, "HSE06": 0.3, "PBEsol": 0.28}, "initial-state_part_in_r²SCAN_eV": 0.79, "final-state_part_in_r²SCAN_eV": -0.48}], "in_r²SCAN": {"bader_charge_without_and_with_the_hole_e": [-0.42, -1.21], "species'_gain_of_bader_electrons_with_the_hole": 0.05, "correction_for_the_hole's_images_already_included_eV": 2.45}}, {"line": "C 1s", "atom": "C7", "which_is": "C in Hf(MeCp)2Me(OMe) (which has no bond to the surface), bonded to 3 H and C", "atoms_like_it_with_itself": 2, "bond_lengths_ang": {"H": [1.09, 1.09, 1.09], "C": [1.49]}, "height_over_the_clean_face's_outermost_heavy_atom_ang": 1.5, "binding_energy_eV": {"r²SCAN": 290.22, "HSE06": 290.23, "PBEsol": 290.16}, "shifts": [{"from": "free Hf(MeCp)2Me(OMe)'s C bonded to 3 H and C", "eV": {"r²SCAN": -0.28, "HSE06": -0.27, "PBEsol": -0.33}, "initial-state_part_in_r²SCAN_eV": 0.42, "final-state_part_in_r²SCAN_eV": -0.7}], "in_r²SCAN": {"bader_charge_without_and_with_the_hole_e": [-0.02, -1.1], "species'_gain_of_bader_electrons_with_the_hole": 0.05, "range_of_the_like_atoms'_initial-state_shifts_from_this_one_eV": [0.0, 0.18], "correction_for_the_hole's_images_already_included_eV": 2.26}}], "agreement_of_the_functionals": {"shifts_whose_sign_they_agree_on": 8, "shifts_whose_sign_they_disagree_on": 0, "their_mean_span": "0.06 eV, or 17% of the shifts' mean size"}, "clean_face's_top_atoms'_binding_energies_in_r²SCAN_eV": ["O bonded to H and Si, 0.3 Å deep: 538.52", "O bonded to 2 Si, 1.3 Å deep: 538.13", "O bonded to 2 Si, 1.9 Å deep: 538.04", "O bonded to 2 Si, 2.9 Å deep: 537.98"], "structure": {"about": "In Å, with z along the outward normal. The atoms with lines are numbered, and the rest of the species and the slab's nearest atoms follow.", "cell_ang": [[12.857, 0.0, 0.0], [-2.052, 12.692, 0.0], [0.0, 0.0, 24.0]], "atoms": ["Hf1 0.00 0.00 0.00", "O2 0.91 1.55 -0.90", "C3 0.50 -2.38 0.48", "C4 2.23 -0.93 0.93", "C5 2.10 2.21 -0.49", "C6 -0.15 1.03 1.99", "C7 -2.03 2.60 -1.41", "C -1.65 0.06 -1.87", "C -2.03 1.16 -1.04", "C -2.46 0.62 0.19", "C -2.39 -0.80 0.12", "C -1.90 -1.15 -1.16", "H -1.27 0.13 -2.88", "H -1.77 3.23 -0.55", "H -3.02 2.90 -1.75", "H -1.33 2.82 -2.21", "H -2.79 1.19 1.04", "H -2.64 -1.48 0.91", "H -1.70 -2.14 -1.51", "C 2.20 -1.17 -0.46", "C 3.27 -0.16 1.67", "C 1.16 -1.67 1.51", "C 1.13 -2.06 -0.75", "H 2.88 -0.76 -1.20", "H 3.89 -0.84 2.26", "H 2.84 0.56 2.37", "H 3.93 0.38 1.00", "H 0.92 -1.69 2.56", "H -0.34 -3.04 0.61", "H 0.86 -2.44 -1.72", "H 0.83 1.15 2.47", "H -0.57 2.03 1.85", "H -0.79 0.52 2.72", "H 2.09 2.37 0.60", "H 2.17 3.17 -0.99", "H 2.98 1.62 -0.75", "H 0.80 2.08 -2.39", "O -1.06 -3.81 -2.93", "O 0.86 2.56 -3.28", "H -4.03 -0.62 -2.26", "O -0.76 1.32 -5.05", "H -8.44 1.68 -2.85", "O 0.45 -2.00 -4.22", "O -3.27 1.28 -4.24", "O -8.15 -0.74 -3.21", "O -8.33 2.64 -2.85", "O -2.05 3.56 -4.86", "H 0.81 4.80 -2.87", "H -3.57 -3.91 -2.85", "H -1.74 5.59 -2.95", "O -2.13 -2.17 -4.65", "H -0.84 -4.75 -2.90", "Si -0.80 -3.03 -4.34", "Si -2.21 2.00 -5.23", "O -2.65 5.63 -3.27", "Si 0.75 1.76 -4.68", "H -7.26 -0.77 -2.83", "O -4.79 -0.37 -2.80", "O 1.58 0.37 -4.68", "O 0.52 5.72 -2.92"]}, "run_times": ["the ground state of a slab in VASP, in PBEsol and then r²SCAN and then HSE06, with its answer to a field (148 atoms): 1,879 s on 16 vCPUs (AMD EPYC).", "a core hole of a slab in VASP, in PBEsol and then r²SCAN and then HSE06, 7 runs (148 atoms): 819 to 1,359 s each on 16 vCPUs (AMD EPYC, Intel Xeon)."]}